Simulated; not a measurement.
{"film": "amorphous In–Ga–Zn oxide (In:Ga:Zn = 2:2:1)", "defect": "one added H", "series": "Added H atoms in amorphous In–Ga–Zn oxide (In:Ga:Zn = 2:2:1), from site to site", "method": "Plane-wave PAW DFT in our DFT code, at the one k-point (¼, ¼, ¼) and at the film's own fixed lattice. r²SCAN found the structures, with the middle of a smooth cutoff at 330 eV in the searches and then at 540 eV. HSE06, DD-PBE0 and HISS are single points at those structures, at 510 eV. DD-PBE0 has 1/ε∞ = 0.278 of exact exchange, by the film's calculated ε∞, and HISS is a double range-separated hybrid. An even number of electrons was relaxed without spin, and then tested for a lower magnetic state in r²SCAN, but in the hybrids only at saddles with a narrow gap. \"HSE06, relaxed\" is no single point, but has each structure converged again in HSE06. At each charge DFT relaxed starting structures about the site, and for a full shell that stayed there a learned potential proposed more. The lowest form at the site was taken, which needn't be the lowest in the cell. Where hops were searched, it then settled, step by step, into any lower minimum that it reaches with its electrons kept, either over less than 0.2 eV or, if that minimum is no hop away, by a way no higher than its lowest hop. Values are for the settled form unless they say otherwise. H was searched throughout one sphere, of radius 3.5 Å about an O, so its forms lie at different places. At +1 it's a hydroxyl. At −1 it was searched as H⁻ on metal, and separately as a hydroxyl beside two electrons that metals trap within 4.2 Å of the H, and a level takes the lower of those in each method unless it says otherwise. That second search mostly began by drawing two metals together as the O between them made way. It had no learned potential, hops or settling, so how fast its form arises is unknown, and charge 0 wasn't started from it. A hop moves an O or H by over 1.5 Å to another site, or changes what an H is bonded to. It keeps any trapped electrons at every minimum and saddle on its way, and in r²SCAN has a barrier back of at least 0.15 eV. Its barrier is r²SCAN's highest saddle over the start, with no zero-point energy or correction for images. Where it has several, those within 0.1 eV of that one were tested too, and some lower ones, as where its prefactor is large. Its rate adds the waiting time over any of them that lengthens the wait by a quarter or more in some method. An untested one may still be the slowest. A rate is along that one way, and counts no time in any minimum but the start. A hop's end may fall further. A single hop may be undone, so these aren't the activation energies of diffusion. Climbing-image nudged elastic bands (NEBs) ran towards the likeliest neighbouring minima. A saddle was sought at each hump, and any that converged was relaxed down both sides, until saddles, or NEBs with no hump, joined the two ends, or a few rounds had run. The lowest hops found are given, with each sort of end in turn. Rates are from harmonic transition-state theory with quantum modes and no thermal expansion, times Skodje and Truhlar's tunnelling factor for a parabolic barrier. A prefactor is one saddle's rate divided by exp(−barrier/kT), so it includes the zero-point energy, which the barrier leaves out. Every method's rate has r²SCAN's prefactor, in which any other mode within 15 cm⁻¹ of zero counts as 15. The modes are the whole cell's, at the lower cutoff. Structures and charges are r²SCAN's. In, Ga and Zn count as bonded to O within 2.65, 2.35 and 2.5 Å, and to H within 2.45, 2.2 and 2.25. A bond to O is broken or made if it passes that by 0.15 Å on both sides. Coordinates are in Å from the O, the vacant site, the H or the middle of two H.", "film's_making": "The film is modelled by 8 cubic, periodic and stoichiometric cells of 168 atoms, with no surface and no hydrogen of their own. A learned potential cooled each from a melt, at 10 K/ps from 1,900 to 700 K, at no pressure. r²SCAN relaxed the cells to zero pressure, though a cube keeps a shear stress of about 1 GPa, and aged them: it put a vacancy (neutral, and +2) or a proton at each O, or a hydride beside each metal atom, relaxed, undid that and relaxed again, and kept any form that was over 0.04 eV lower with no O–O or metal–metal bond. A wider search can still find lower ones. A sputtered or ALD film isn't made so, and its structure may differ.", "known_errors": "At 34 sites r²SCAN's search was repeated with twice the effort and another seed. Of their 50 lowest barriers, 37 stayed within 0.05 eV. The rest moved by a median of 24%, and three several-fold, mostly as the defect began in another form. At the full cutoff and with opposite finite differences, 12 hops' r²SCAN prefactors moved by 0.08 of a decade (root mean square; 20%), but the harmonic approximation itself wasn't tested. Converged again in cells eight times as large, in r²SCAN at the lower cutoff, 61 barriers moved by 0.10 eV (root mean square; 12% of their mean), and most where the defect rearranges the film widely. Nine more had saddles whose filled level lay over r²SCAN's conduction edge or within 0.3 eV of it, and at least four of those ionised. Even with their electrons kept at the defect, the nine fell by 25% on average (17% in HSE06 at those structures), and two by over 75%. At the same structures, 31 r²SCAN barriers differed in VASP by 0.05 eV (root mean square; 6%). Against the RPA at the same structures, 36 barriers of defects with H were on average 12% lower in r²SCAN, and 7 to 8% in HSE06 and DD-PBE0, while HISS's scattered by 12%. For 24 of bare vacancies, the root mean square difference was 5% in HSE06 and DD-PBE0, 10% in r²SCAN and 14% in HISS. ", "lab_check": "We found no measurement of single hops in a film, or of H⁻'s, so only H⁺'s long-range diffusion was tested. For H⁺ in crystalline In₂O₃, HSE06's diffusivity at 450 °C was 6 times the measured one, within our bar of 30 times, but its activation energy was 44% (0.21 eV) too high, which misses our bar of 25%. In amorphous InGaZnO₄, HSE06's diffusivity (a geometric mean of eight cells) was off from four measured ones by a factor of 12 (from the logarithms' root mean square), within the bar of 30, being about 12 times too low at 100 °C and 19 times too high at 400. Its activation energy was 54% (0.44 eV) over the slope through those four, which misses the bar of 25%, and the other methods' were 46 to 68% over. The search was widened after the first comparison, in which HSE06 had a factor of 14 and 61%. The four are from one study, by way of a later paper's figure, of films rich in H whose ratio we took to be 1:1:1, and don't lie on one line: deuterium's slope up to 200 °C is 0.89 eV, and H's from 300 °C is 1.29. In crystalline ZnO, where we set no bar as measured slopes disagree, HSE06's diffusivity at 300 °C was about 85 times two measured ones, which traps may lower. Models of films' anneals and transistors' drift that were built on like calculations have missed their tests against measurements.", "cell": {"atoms": "In28 Ga28 Zn14 O98", "side_Å": 12.85, "film's_density_g/cm³": 5.88}, "site": "cell 7, site 88, an O that was chosen at random, apart from its cell's others", "charges": [{"charge": "+1", "start": {"hydrogen_is": "a hydroxyl", "hydrogen": [{"nearest_O_Å": 0.978, "next_O_Å": 1.95, "between_those_O_Å": 2.91, "nearest_O's_metals": "Zn at 2.02 Å (4 O), In at 2.12 Å (5 O)", "Bader_charge_e": 0.59}]}, "search": "15 relaxations at neighbouring places, 33 NEBs and 29 saddles", "hops": [{"hop": "the proton moves to another O", "saddles_on_the_way": 1, "H_moves_Å": [1.91], "film's_change": {"furthest_move": "O by 0.80 Å", "move_over_0.5_Å": "2 O and 1 Ga", "bonds_broken": "1 In–O and 1 Ga–O", "bonds_made": "1 Ga–O"}, "saddle": {"its_unstable_mode_moves_most": "H", "hydrogen": [{"nearest_O_Å": 1.149, "next_O_Å": 1.33, "between_those_O_Å": 2.47, "nearest_O's_metals": "Zn at 2.03 Å (4 O), In at 2.13 Å (5 O), In at 2.26 Å (5 O)", "Bader_charge_e": 0.62}], "atoms_within_3.5_Å_of_the_moving_H_xyz": "H 0.00 0.00 0.00; O 0.04 0.57 -1.00; O -0.14 -0.87 1.00; In -0.49 -2.38 -0.32; Zn -1.95 0.84 -1.31; In 1.10 2.40 -0.80; O -0.87 2.36 1.20; Zn 0.16 -0.28 2.80; O -2.90 0.61 0.40; In 0.32 -0.39 -3.02; O 0.31 -2.28 -2.23; O -2.16 -0.75 -2.45", "imaginary_wavenumber_cm⁻¹": 532}, "end": {"hydrogen_is": "a hydroxyl", "hydrogen": [{"nearest_O_Å": 0.998, "next_O_Å": 1.74, "between_those_O_Å": 2.65, "nearest_O's_metals": "Zn at 2.16 Å (4 O), In at 2.28 Å (5 O), In at 2.45 Å (5 O)", "Bader_charge_e": 0.61}]}, "end_over_the_start_eV": {"r²SCAN": 0.52, "HSE06": 0.5, "DD-PBE0": 0.51, "HISS": 0.54, "HSE06, relaxed": 0.46}, "barrier_eV": {"r²SCAN": 0.7, "HSE06": 0.63, "DD-PBE0": 0.64, "HISS": 0.64, "HSE06, relaxed": 0.62}, "barrier's_range_across_methods": {"eV": 0.08, "percent_of_their_mean": 12}, "zero-point_change_eV": -0.11, "rates": {"100 °C": {"prefactor_THz": 400.0, "log10_of_the_rate_per_second": {"r²SCAN": 5.2, "HSE06": 6.1, "DD-PBE0": 5.9, "HISS": 6.0, "HSE06, relaxed": 6.2}, "range_in_decades": 1.0, "H's_rate_over_D's": 3.4}, "250 °C": {"prefactor_THz": 160.0, "log10_of_the_rate_per_second": {"r²SCAN": 7.5, "HSE06": 8.1, "DD-PBE0": 8.0, "HISS": 8.1, "HSE06, relaxed": 8.2}, "range_in_decades": 0.7, "H's_rate_over_D's": 2.5}, "400 °C": {"prefactor_THz": 93.0, "log10_of_the_rate_per_second": {"r²SCAN": 8.7, "HSE06": 9.2, "DD-PBE0": 9.2, "HISS": 9.2, "HSE06, relaxed": 9.3}, "range_in_decades": 0.6, "H's_rate_over_D's": 2.0}}}, {"hop": "the proton moves to another O", "saddles_on_the_way": 2, "H_moves_Å": [3.25], "film's_change": {"furthest_move": "Zn by 0.87 Å", "move_over_0.5_Å": "1 Zn, 2 O and 1 Ga", "bonds_broken": "2 In–O and 1 Zn–O", "bonds_made": "1 In–O, 2 Ga–O and 1 Zn–O"}, "saddle": {"its_unstable_mode_moves_most": "H", "hydrogen": [{"nearest_O_Å": 0.976, "next_O_Å": 1.95, "between_those_O_Å": 2.61, "nearest_O's_metals": "Zn at 2.03 Å (5 O), Ga at 2.05 Å (5 O), In at 2.65 Å (5 O)", "Bader_charge_e": 0.6}], "atoms_within_3.5_Å_of_the_moving_H_xyz": "H 0.00 0.00 0.00; O -0.83 -0.15 0.49; O 0.05 0.88 -1.74; Zn -1.86 1.09 -0.75; Ga -0.80 -2.15 0.03; O 1.04 -2.06 0.01; O 1.79 1.04 1.04; Zn 1.03 2.01 -0.58; In 0.41 0.94 2.55; In 2.62 -0.99 1.06; O -1.25 2.87 -0.19; O -1.78 -2.20 -1.56; O -1.58 -2.27 1.72; Ga -2.30 -0.56 2.29", "imaginary_wavenumber_cm⁻¹": 88}, "end": {"hydrogen_is": "a hydroxyl", "hydrogen": [{"nearest_O_Å": 0.996, "next_O_Å": 1.71, "between_those_O_Å": 2.69, "nearest_O's_metals": "Ga at 2.01 Å (5 O), Zn at 2.04 Å (4 O), Ga at 2.07 Å (5 O)", "Bader_charge_e": 0.61}]}, "end_over_the_start_eV": {"r²SCAN": 0.85, "HSE06": 0.8, "DD-PBE0": 0.8, "HISS": 0.84, "HSE06, relaxed": 0.79}, "barrier_eV": {"r²SCAN": 1.04, "HSE06": 1.04, "DD-PBE0": 1.06, "HISS": 1.1, "HSE06, relaxed": 1.03}, "barrier's_range_across_methods": {"eV": 0.07, "percent_of_their_mean": 7}, "zero-point_change_eV": -0.03, "rates": {"100 °C": {"prefactor_THz": 43.0, "log10_of_the_rate_per_second": {"r²SCAN": -0.4, "HSE06": -0.5, "DD-PBE0": -0.6, "HISS": -1.3, "HSE06, relaxed": -0.3}, "range_in_decades": 0.9, "H's_rate_over_D's": 1.1}, "250 °C": {"prefactor_THz": 39.0, "log10_of_the_rate_per_second": {"r²SCAN": 3.6, "HSE06": 3.5, "DD-PBE0": 3.4, "HISS": 3.0, "HSE06, relaxed": 3.6}, "range_in_decades": 0.7, "H's_rate_over_D's": 1.1}, "400 °C": {"prefactor_THz": 37.0, "log10_of_the_rate_per_second": {"r²SCAN": 5.8, "HSE06": 5.8, "DD-PBE0": 5.7, "HISS": 5.3, "HSE06, relaxed": 5.8}, "range_in_decades": 0.5, "H's_rate_over_D's": 1.1}}}, {"hop": "the proton moves to another O", "saddles_on_the_way": 3, "H_moves_Å": [4.4], "film's_change": {"furthest_move": "O by 0.95 Å", "move_over_0.5_Å": "1 O and 1 Zn", "bonds_broken": "1 In–O and 1 Zn–O", "bonds_made": "1 Ga–O and 1 Zn–O"}, "saddle": {"its_unstable_mode_moves_most": "H", "hydrogen": [{"nearest_O_Å": 0.968, "next_O_Å": 2.24, "between_those_O_Å": 2.64, "nearest_O's_metals": "In at 2.06 Å (6 O), In at 2.14 Å (5 O)", "Bader_charge_e": 0.59}], "atoms_within_3.5_Å_of_the_moving_H_xyz": "H 0.00 0.00 0.00; O 0.93 -0.11 0.23; O 0.05 1.27 -1.84; In 1.78 0.08 -1.73; In 1.03 -1.37 1.85; In -1.27 2.31 -0.24; O -2.73 0.52 -0.39; O -0.93 2.00 1.78; O -1.01 -2.27 -1.58; O -0.48 -2.74 1.44; Ga -0.22 -3.33 -0.32; O 1.65 -2.95 0.03", "imaginary_wavenumber_cm⁻¹": 122}, "end": {"hydrogen_is": "a hydroxyl", "hydrogen": [{"nearest_O_Å": 0.997, "next_O_Å": 1.81, "between_those_O_Å": 2.77, "nearest_O's_metals": "In at 2.13 Å (6 O), In at 2.25 Å (5 O), In at 2.33 Å (5 O)", "Bader_charge_e": 0.62}]}, "end_over_the_start_eV": {"r²SCAN": 0.88, "HSE06": 0.86, "DD-PBE0": 0.87, "HISS": 0.89, "HSE06, relaxed": 0.85}, "barrier_eV": {"r²SCAN": 1.14, "HSE06": 1.11, "DD-PBE0": 1.1, "HISS": 1.08, "HSE06, relaxed": 1.11}, "barrier's_range_across_methods": {"eV": 0.06, "percent_of_their_mean": 5}, "zero-point_change_eV": 0.0, "rates": {"100 °C": {"prefactor_THz": 1.5, "log10_of_the_rate_per_second": {"r²SCAN": -3.2, "HSE06": -2.8, "DD-PBE0": -2.7, "HISS": -2.5, "HSE06, relaxed": -2.8}, "range_in_decades": 0.8, "H's_rate_over_D's": 1.1}, "250 °C": {"prefactor_THz": 1.5, "log10_of_the_rate_per_second": {"r²SCAN": 1.2, "HSE06": 1.5, "DD-PBE0": 1.6, "HISS": 1.7, "HSE06, relaxed": 1.5}, "range_in_decades": 0.5, "H's_rate_over_D's": 1.1}, "400 °C": {"prefactor_THz": 1.6, "log10_of_the_rate_per_second": {"r²SCAN": 3.7, "HSE06": 3.9, "DD-PBE0": 4.0, "HISS": 4.1, "HSE06, relaxed": 3.9}, "range_in_decades": 0.4, "H's_rate_over_D's": 1.1}}}, {"hop": "the proton moves to another O", "saddles_on_the_way": 2, "H_moves_Å": [3.7], "film's_change": {"furthest_move": "Zn by 1.39 Å", "move_over_0.5_Å": "1 Zn", "bonds_broken": "1 Ga–O and 1 Zn–O", "bonds_made": "2 Zn–O"}, "saddle": {"its_unstable_mode_moves_most": "H", "hydrogen": [{"nearest_O_Å": 1.169, "next_O_Å": 1.34, "between_those_O_Å": 2.49, "nearest_O's_metals": "Zn at 1.89 Å (4 O), In at 2.10 Å (5 O)", "Bader_charge_e": 0.62}], "atoms_within_3.5_Å_of_the_moving_H_xyz": "H 0.00 0.00 0.00; O -0.57 0.16 -1.01; O 0.60 0.14 1.20; Zn -0.52 2.02 -0.69; O -2.10 -0.65 1.33; O 0.00 -2.74 0.60; In 1.58 -1.67 1.64; In -0.65 0.31 2.83; Ga -1.78 -2.36 0.65; O 1.00 2.96 0.18; In -0.61 -0.32 -3.05; O 2.61 -1.71 -0.24; O -2.31 2.26 0.40; O 1.18 -1.57 -2.71; Zn -3.29 0.52 0.33; In 0.96 -3.04 -1.26; O 3.25 0.94 -0.70", "imaginary_wavenumber_cm⁻¹": 972}, "end": {"hydrogen_is": "a hydroxyl", "hydrogen": [{"nearest_O_Å": 0.983, "next_O_Å": 1.84, "between_those_O_Å": 2.79, "nearest_O's_metals": "In at 2.11 Å (6 O), In at 2.29 Å (6 O), In at 2.33 Å (6 O)", "Bader_charge_e": 0.62}]}, "end_over_the_start_eV": {"r²SCAN": 0.44, "HSE06": 0.4, "DD-PBE0": 0.39, "HISS": 0.34, "HSE06, relaxed": 0.4}, "barrier_eV": {"r²SCAN": 1.26, "HSE06": 1.21, "DD-PBE0": 1.21, "HISS": 1.19, "HSE06, relaxed": 1.2}, "barrier's_range_across_methods": {"eV": 0.07, "percent_of_their_mean": 6}, "zero-point_change_eV": -0.1, "rates": {"100 °C": {"prefactor_THz": 210.0, "log10_of_the_rate_per_second": {"r²SCAN": -2.7, "HSE06": -2.0, "DD-PBE0": -2.0, "HISS": -1.8, "HSE06, relaxed": -1.9}, "range_in_decades": 0.9, "H's_rate_over_D's": 5.6}, "250 °C": {"prefactor_THz": 58.0, "log10_of_the_rate_per_second": {"r²SCAN": 1.6, "HSE06": 2.1, "DD-PBE0": 2.1, "HISS": 2.3, "HSE06, relaxed": 2.2}, "range_in_decades": 0.7, "H's_rate_over_D's": 3.3}, "400 °C": {"prefactor_THz": 30.0, "log10_of_the_rate_per_second": {"r²SCAN": 4.0, "HSE06": 4.5, "DD-PBE0": 4.4, "HISS": 4.6, "HSE06, relaxed": 4.5}, "range_in_decades": 0.5, "H's_rate_over_D's": 2.5}}}]}, {"charge": "−1", "start": {"hydrogen_is": "H on metal", "hydrogen": [{"nearest_O_Å": 2.57, "its_metals": "Zn at 1.65 Å (3 O), In at 2.03 Å (5 O)", "Bader_charge_e": -0.44}]}, "search": "22 relaxations at neighbouring places, 15 NEBs and 18 saddles", "ionising": "It can give electrons to the conduction band, as it becomes a hydroxyl. In r²SCAN the lowest such way found has its top 1.05 eV over the start. That is only an upper bound, and has no rate, since the band lies well over its true edge at this k-point.", "hops": [{"hop": "H moves among the metals", "saddles_on_the_way": 3, "at_the_highest": "a rearrangement on the way", "H_moves_Å": [2.32], "film's_change": {"furthest_move": "In by 1.39 Å", "move_over_0.5_Å": "1 In, 1 O and 2 Ga", "bonds_broken": "1 In–O, 3 Ga–O and 1 Zn–O", "bonds_made": "1 In–O, 2 Ga–O and 1 Zn–O"}, "saddle": {"its_unstable_mode_moves_most": "In", "hydrogen": [{"nearest_O_Å": 2.534, "its_metals": "Zn at 1.78 Å (4 O), In at 1.93 Å (5 O)", "Bader_charge_e": -0.46}], "moving_O's_metals": "Zn at 1.99 Å (4 O), In at 2.05 Å (5 O), In at 2.19 Å (6 O)", "atoms_within_3.5_Å_of_the_moving_O_xyz": "O 0.00 0.00 0.00; Zn -0.01 -0.80 -1.83; In 1.87 0.73 0.41; In -1.00 -1.73 0.89; In -1.19 2.32 0.54; O 0.77 2.78 0.21; O -1.21 -2.31 -1.31; O -2.83 -0.87 0.44; O -1.58 1.36 2.22; O 1.83 -0.50 -2.40; O 2.67 -0.65 1.83; O -0.59 -1.43 2.99; O -2.42 2.12 -1.00; O -0.55 0.33 -3.42", "imaginary_wavenumber_cm⁻¹": 82}, "end": {"hydrogen_is": "H on metal", "hydrogen": [{"nearest_O_Å": 2.524, "its_metals": "Zn at 1.76 Å (4 O), In at 1.94 Å (5 O)", "Bader_charge_e": -0.46}]}, "end_over_the_start_eV": {"r²SCAN": 0.42, "HSE06": 0.43, "DD-PBE0": 0.44, "HISS": 0.45, "HSE06, relaxed": 0.42}, "barrier_eV": {"r²SCAN": 0.71, "HSE06": 0.72, "DD-PBE0": 0.74, "HISS": 0.79, "HSE06, relaxed": 0.72}, "barrier's_range_across_methods": {"eV": 0.08, "percent_of_their_mean": 10}, "zero-point_change_eV": -0.03, "rates": {"100 °C": {"prefactor_THz": 16.0, "log10_of_the_rate_per_second": {"r²SCAN": 3.6, "HSE06": 3.4, "DD-PBE0": 3.2, "HISS": 2.6, "HSE06, relaxed": 3.5}, "range_in_decades": 1.0, "H's_rate_over_D's": 1.0}, "250 °C": {"prefactor_THz": 15.0, "log10_of_the_rate_per_second": {"r²SCAN": 6.3, "HSE06": 6.2, "DD-PBE0": 6.0, "HISS": 5.6, "HSE06, relaxed": 6.2}, "range_in_decades": 0.7, "H's_rate_over_D's": 1.0}, "400 °C": {"prefactor_THz": 14.0, "log10_of_the_rate_per_second": {"r²SCAN": 7.8, "HSE06": 7.7, "DD-PBE0": 7.6, "HISS": 7.3, "HSE06, relaxed": 7.8}, "range_in_decades": 0.6, "H's_rate_over_D's": 1.0}}}, {"hop": "H moves among the metals", "saddles_on_the_way": 2, "H_moves_Å": [3.35], "film's_change": {"furthest_move": "O by 1.06 Å", "move_over_0.5_Å": "5 O and 2 Ga", "bonds_broken": "1 In–O, 3 Ga–O and 3 Zn–O", "bonds_made": "3 Ga–O and 1 Zn–O"}, "saddle": {"its_unstable_mode_moves_most": "H", "hydrogen": [{"nearest_O_Å": 2.346, "its_metals": "In at 1.77 Å (4 O)", "Bader_charge_e": -0.34}], "atoms_within_3.5_Å_of_the_moving_H_xyz": "H 0.00 0.00 0.00; In 0.78 0.81 -1.36; O -0.27 -1.13 -2.04; O -1.48 1.76 0.87; O 1.38 2.08 0.40; Zn 0.03 -1.47 2.07; O 1.01 0.20 2.33; Ga 0.07 1.78 1.89; O -1.01 -2.60 0.95; Zn -2.05 -0.37 -2.17; O -3.12 -0.49 -0.37; O 2.84 0.45 -1.50; In -0.74 -3.02 -1.08; Ga -3.06 0.78 1.05; Zn -2.01 2.59 -0.80; O -2.39 -0.37 2.48; Ga 2.81 -0.04 2.04", "imaginary_wavenumber_cm⁻¹": 174}, "end": {"hydrogen_is": "H on metal", "hydrogen": [{"nearest_O_Å": 2.253, "its_metals": "In at 1.76 Å (5 O), Zn at 1.94 Å (4 O), Zn at 2.00 Å (5 O)", "Bader_charge_e": -0.39}]}, "end_over_the_start_eV": {"r²SCAN": 0.95, "HSE06": 0.91, "DD-PBE0": 0.93, "HISS": 0.99, "HSE06, relaxed": 0.91}, "barrier_eV": {"r²SCAN": 1.32, "HSE06": 1.3, "DD-PBE0": 1.32, "HISS": 1.36, "HSE06, relaxed": 1.3}, "barrier's_range_across_methods": {"eV": 0.06, "percent_of_their_mean": 4}, "zero-point_change_eV": -0.01, "rates": {"100 °C": {"prefactor_THz": 3.5, "log10_of_the_rate_per_second": {"r²SCAN": -5.3, "HSE06": -5.0, "DD-PBE0": -5.2, "HISS": -5.8, "HSE06, relaxed": -5.0}, "range_in_decades": 0.8, "H's_rate_over_D's": 1.1}, "250 °C": {"prefactor_THz": 3.4, "log10_of_the_rate_per_second": {"r²SCAN": -0.2, "HSE06": 0.0, "DD-PBE0": -0.2, "HISS": -0.5, "HSE06, relaxed": 0.0}, "range_in_decades": 0.6, "H's_rate_over_D's": 1.1}, "400 °C": {"prefactor_THz": 3.4, "log10_of_the_rate_per_second": {"r²SCAN": 2.6, "HSE06": 2.8, "DD-PBE0": 2.7, "HISS": 2.4, "HSE06, relaxed": 2.8}, "range_in_decades": 0.4, "H's_rate_over_D's": 1.1}}}]}], "note_on_the_runs": "A run of rough relaxations has up to four, with the time of all and the steps of the longest.", "run_times": ["rough r²SCAN relaxations of a search, in our DFT code, 10 runs (169 atoms): 136 to 550 s each on 8 vCPUs (AMD EPYC).", "rough r²SCAN bands, with their saddles and descents, in our DFT code, 48 runs (169 atoms): 161 to 4,201 s each on 8 vCPUs (AMD EPYC, Intel Xeon).", "r²SCAN saddle search and single point, in our DFT code, 7 runs (169 atoms): 258 to 399 s each on 8 vCPUs (AMD EPYC, Intel Xeon).", "single points in HSE06, DD-PBE0, HISS, with the search for lower states, in our DFT code, 2 runs (169 atoms): 42 to 50 s each on one H100.", "HSE06 saddle search and single point, in our DFT code (169 atoms): 35 s on one H100.", "r²SCAN relaxation and single point, in our DFT code, 6 runs (169 atoms): 226 to 310 s each on 8 vCPUs (AMD EPYC, Intel Xeon).", "HSE06 relaxation and single point, in our DFT code, 2 runs (169 atoms): 29 s each on one H100.", "the whole cell's rough r²SCAN force constants, by finite differences, in our DFT code, 7 runs (169 atoms): 167 to 195 s each on one H200.", "the whole cell's rough r²SCAN force constants, by finite differences, in our DFT code (169 atoms): 264 s on one H100.", "single points in HSE06, DD-PBE0, HISS, with the search for lower states, in our DFT code, 10 runs (169 atoms): 37 to 63 s each on one H200.", "HSE06 saddle search and single point, in our DFT code, 5 runs (169 atoms): 28 to 40 s each on one H200.", "HSE06 relaxation and single point, in our DFT code, 4 runs (169 atoms): 21 to 30 s each on one H200."]}